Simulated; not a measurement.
{"formula": "Cs2USCl5", "space_group": "I4mm", "property": "magnetic ground state among collinear orders", "method": {"name": "r²SCAN+U (U = 1 eV on uranium)", "program": "dft", "known_error": "On oxides and halides of Ce and uranium we have tested it on only two measured magnets, which are too few to give its error."}, "notes": ["The moments are spins alone, and a site's is that within a sphere whose radius is about 0.4 of its atom's shortest bond.", "A label such as Cl1 counts that element's sites, in the structure's order.", "The values with spin–orbit coupling rest on a further run, with no atom moved and the spins started along c. All the others leave it out. A small change in an actinide's spin doesn't show that the coupling matters little.", "The moments on uranium are the spins alone, without the orbital moment, which opposes the spin and is usually as large or larger. The real moments on uranium, and their order, may be quite different, or they may vanish.", "In our tests on UO₂, CeO₂ and CeF₃, the gap in r²SCAN+U was about 1 to 3 eV too narrow (against the measured gaps in Chen and Kaltsoyannis, J. Phys. Chem. C 126, 11426, 2022; Lukens et al., Chemical Science, 2023; and Itoh et al., Journal of Luminescence, 2009).", "With spin–orbit coupling a gap in r²SCAN+U is usually too narrow, so it needn't be nearer the real one than the gap without."], "caution": "Some of these results are doubtful; see the notes after them.", "structure": {"cell": {"a": 7.521, "c": 10.758}, "sites": [["Cs", "4b", 0, 0.5, 0], ["U", "2a", 0, 0, 0.2414], ["S", "2a", 0, 0, 0.0189], ["Cl", "2a", 0, 0, 0.4835], ["Cl", "8c", 0.2447, 0.2447, 0.2514]], "relaxed_in": "r²SCAN+U (U = 1 eV on uranium)", "starting_structure": "a calculated one from the Alexandria database"}, "values": {"magnetic_order": "antiferromagnetic", "kind_of_order_is_decided_in_this_method": true, "net_moment_μB_per_formula_unit": 0.0, "site_moments_μB": {"U": [1.14, -1.14], "S": [0.12, -0.12], "Cl1": [0.05, -0.05]}, "with_spin_orbit": {"sizes_of_spin_moments_μB": {"U": 1.04}}, "without_it_on_the_same_k_points": {"sizes_of_spin_moments_μB": {"U": 1.14}}, "list_of_orders": [{"order": "the ground state's order (spins opposed in none of the U–U pairs at 7.52 Å and all at 7.56 Å)", "energy_meV_per_magnetic_atom": -1.1}, {"order": "spins opposed in half of the U–U pairs at 7.52 Å and half at 7.56 Å", "energy_meV_per_magnetic_atom": -0.6}, {"order": "spins opposed in all of the U–U pairs at 7.52 Å and half at 7.56 Å", "energy_meV_per_magnetic_atom": -0.6}, {"order": "parallel spins", "energy_meV_per_magnetic_atom": 0}]}, "ground_state": {"method": "r²SCAN+U", "program": "dft", "energy_above_hull_meV_per_atom": 61}, "notes_on_the_results": {"notes": ["By their coarse meshes of k-points, the list's energies can be several meV off.", "Spins are parallel out to 7.52 Å, and opposed in all of the U–U pairs at 7.56 Å and in none at 10.64 Å. The spins form alternating (001) layers, 5.4 Å apart. With its spins parallel, the net moment is 1.00 μB per formula unit, which counts the spin outside the spheres too. The spins lie 7.5 Å or more apart and hardly couple, so they would be paramagnetic at all but the lowest temperatures.", "This is the lowest state found from five collinear starts. The list's distances and energies, per U, are from rougher runs with fewer k-points, on the structure relaxed from parallel spins. With the full k-points, and relaxed only where that promised a gain, this state lies 1.1 meV per U below parallel spins. Relaxing this order promised next to no gain, so its structure is the one to which the parallel start relaxed. The list leaves out the state without moments, which lies at +929.", "The electrons with a U may settle in several states, and this is the lowest that a search found in this cell."]}}